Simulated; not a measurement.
{"formula": "TiNbB4", "space_group": "Immm", "property": "plasma frequency and Fermi velocity", "method": {"name": "r²SCAN", "program": "The DFT code and BoltzTraP2 26.3.1", "known_error": "In our tests on 28 metals, its plasma frequencies missed the measured ones by 13% in the median and were mostly too high, most of all in the magnets Fe and FeSn, at 1.7 and 2.6 times the measured."}, "notes": ["BoltzTraP2 interpolated the bands from 1718 irreducible k-points. The sums over the Fermi surface are at 300 K, without spin–orbit coupling. The plasma frequency is Drude's, unscreened. All electrons are taken to have one mean free path λ, which isn't calculated. Correlations that make electrons heavier are left out."], "values": {"plasma_frequency_eV": 6.69, "rms_fermi_velocity_1e5_m_per_s": 8.1, "resistivity_times_mean_free_path_1e-16_ohm_m2": 9.14, "lowest_plasma_frequency_eV": 6.44, "highest_plasma_frequency_eV": 6.84, "resistivity_times_mean_free_path_along_best_axis_1e-16_ohm_m2": 8.94, "resistivity_times_mean_free_path_along_worst_axis_1e-16_ohm_m2": 9.54}, "structure": {"cell": {"a": 3.068, "b": 5.312, "c": 6.541}, "sites": [["Ti", "2a", 0, 0, 0], ["Nb", "2c", 0.5, 0.5, 0], ["B", "8l", 0, 0.3336, 0.2523]], "relaxed_in": "r²SCAN", "starting_structure": "a calculated one from the Alexandria database"}, "ground_state": {"method": "r²SCAN", "program": "dft", "energy_above_hull_meV_per_atom": 0, "magnetic_order": "none"}, "notes_on_the_results": {"notes": ["The plasma frequency is 6.84 eV along b, 6.78 along c and 6.44 along a, with a root mean square of 6.69. On their own k-mesh, these sums have 0.23 states per eV and atom at the Fermi level.", "The resistivity times λ is 8.94 × 10⁻¹⁶ Ω m² along c, 8.97 along b and 9.54 along a, with a harmonic mean of 9.14."]}, "run_times": {"this_property": ["r²SCAN single point with band energies, 3 runs (6 atoms, 864 k-points): from 9 s (bands at 244 k-points) to 12 s (bands at 320 k-points) on 4 vCPUs (AMD EPYC), summing to 30 s.", "r²SCAN single point with band energies, 2 runs (6 atoms, 864 k-points): 5 s (bands at 645 k-points) and 9 s (bands at 1,718 k-points) on 16 vCPUs (AMD EPYC).", "BoltzTraP2, band interpolation and Boltzmann transport, 3 runs (6 atoms, 5 bands): from 11 s (645 irreducible k-points) to 21 s (1,718 irreducible k-points) on 4 vCPUs (Intel Xeon), summing to 44 s.", "Together these used 8.7 vCPU-minutes."]}}